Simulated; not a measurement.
{"material": "amorphous SiO₂/largely crystalline HfO₂ with an oxide layer of 50% Be and 50% Ga", "family": "dipole layers between amorphous silica and largely crystalline hafnia", "design": {"dopant": "Be", "codopant": "Ga", "share": 50}, "added_cations_1e14_per_cm2": {"Be": 3.63, "Ga": 3.63}, "method": "Learned potentials made this structure. NEP89 quenched the two films, and PET-MAD relaxed them, and then, with every mass set to 25 u, melted the middle of the stack at 5000 K, held it at 3200 K for 4.5 ps, cooled it to 1400 K in 9 ps and then to 100 K, and relaxed it. r²SCAN at 500 eV (PAW, Γ point, dipole correction) then relaxed it for up to 12 steps, towards 0.12 eV/Å. Atoms tagged 0 stayed where the potentials put them, and those tagged 2 moved as one body. The undoped stacks' and crystalline oxides' values were calculated beforehand in the DFT code, with the same PAW files. A threshold shift is the vacuum step of a blank, which is the same stack with a layer of HfO₂, less this stack's.", "check_against_measurements": "This method missed its check: for six elements, differences between mean shifts were 0.32 V off, where 0.25 was allowed and predicting no change gives 0.44. That supports a large change's direction, and not its size. The other quantities are unchecked. No measured shift was compared for Be. No measured shift was compared for Ga.", "limits": "There is no silicon channel, gate metal or fixed charge, and the layer was put at the interface by hand. The potentials have no explicit long-range electrostatics. PET-MAD's energies favour large dipoles more than r²SCAN's do, so it probably exaggerates differences between layers. The slab's free faces can set its gap. The melt's height is fixed by an assumed volume for each oxide, which the added thickness mostly repeats.", "note": "This is one small glass. Its step scatters from glass to glass by 0.6 to 1.2 V, depending on the layer, so only the mean of many is a prediction. A state's shares are as the DFT code divides it among the atoms, and another division would give other shares.", "zero_of_the_shifts": "The blank only adds HfO₂ to HfO₂, which should shift nothing, yet its vacuum step lies 0.26 ± 0.05 V from that of the stack with no layer, for an unknown cause. So the zero of these shifts is unsure by about that much, and those from the blank were mostly more negative than the measured ones.", "threshold_shift_of_all_cells_V": {"mean": 0.03, "standard_error": 0.076, "cells": 126, "mean_from_the_stack_with_no_layer": 0.293}, "r2SCAN": {"vacuum_step_hafnia_less_silica_eV": -1.671, "slab_gap_eV": 3.67, "highest_filled_state_shares": {"O": 0.95, "Si": 0.0, "Hf": 0.04, "Ga": 0.0, "Be": 0.0}, "lowest_empty_state_shares": {"O": 0.53, "Si": 0.02, "Hf": 0.16, "Ga": 0.27, "Be": 0.01}, "threshold_shift_V": 0.695, "largest_force_left_eV_per_angstrom": 0.117, "dopants": {"Be": {"effective_coordination_number": 3.06, "oxygen_bond_angstrom": 1.575, "share_of_its_oxygens_on_Si": 0.27, "share_of_its_oxygens_on_Hf": 0.73}, "Ga": {"effective_coordination_number": 3.85, "oxygen_bond_angstrom": 1.858, "share_of_its_oxygens_on_Si": 0.45, "share_of_its_oxygens_on_Hf": 0.55}}, "Si_O_Si_bridges": 41, "oxygens_on_one_Si": 14, "O_O_bonds": 0}, "structure_from_the_learned_potentials": {"cell_angstrom": [10.5, 10.5, 28.0], "elements": "O O O O O O Si O Si Si Si O O O O O Si Si Si O O O O O O Si Si Si O O O Si O O O O Si O O O O Si O O O O Si Si O O Si Si O O Si O O O O O Si Si Si Si O O O Si O O O Si O O Hf O O Hf O Hf O O O Hf O Hf O O O O Hf O Hf Hf Hf Hf O O O O O O Hf O O O Hf O Hf O O O O Hf O O Hf Hf O O O Hf O O Hf O Hf O O O Hf Hf O O O Hf Hf O O O O Hf O O Ga Be Ga Be O O O O O Ga Be O O O Be O Ga O", "tags": "101110011011010001010010011000100001011110010000100011110011111001010101211122122221221112212111211211222111121122221212211221122111221221112221111111111111111111", "positions_angstrom": [[7.922, 2.7, 9.632], [5.072, 6.774, 6.397], [5.75, 5.872, 9.794], [7.737, 4.4, 11.53], [1.924, 8.282, 11.559], [7.881, 7.636, 6.06], [1.552, 8.604, 6.403], [6.292, 8.216, 10.892], [4.167, 6.01, 9.585], [4.148, 9.952, 6.235], [7.222, 0.303, 11.576], [3.668, 7.595, 9.601], [2.979, 3.093, 6.305], [3.924, 2.115, 12.778], [3.766, 5.393, 8.127], [9.77, 1.144, 8.492], [4.413, 2.364, 6.536], [0.74, 3.198, 15.114], [8.202, 1.289, 8.896], [3.122, 5.666, 10.829], [1.189, 4.68, 7.886], [5.832, 3.13, 6.228], [4.687, 8.334, 15.493], [2.469, 7.542, 7.267], [9.342, 5.638, 5.339], [2.366, 7.152, 10.508], [4.614, 1.581, 11.437], [9.357, 4.074, 5.786], [6.7, 7.83, 8.252], [0.802, 9.751, 7.266], [1.054, 6.758, 9.661], [0.252, 5.694, 8.747], [4.373, 0.968, 5.688], [9.897, 6.681, 7.747], [2.63, 5.498, 5.804], [8.189, 6.638, 10.183], [3.447, 0.871, 8.689], [7.738, 1.804, 12.089], [0.642, 9.908, 9.896], [2.62, 9.747, 14.355], [9.712, 5.729, 12.262], [7.42, 2.819, 6.508], [1.883, 1.278, 8.506], [0.681, 4.518, 14.139], [0.444, 3.66, 5.698], [4.423, 2.023, 8.124], [1.805, 4.212, 6.43], [0.62, 0.262, 8.506], [5.617, 0.33, 11.735], [3.784, 10.035, 7.828], [9.432, 7.019, 6.207], [6.34, 7.835, 6.674], [3.688, 1.684, 19.342], [9.888, 4.795, 9.798], [6.731, 7.197, 9.758], [10.358, 7.018, 14.427], [8.34, 2.939, 5.1], [7.462, 1.465, 7.441], [0.655, 3.709, 16.632], [3.654, 0.952, 10.3], [3.553, 8.454, 14.343], [8.881, 5.392, 10.907], [10.002, 5.575, 13.818], [3.541, 6.37, 6.852], [8.438, 3.956, 7.184], [7.714, 0.171, 10.005], [2.795, 9.296, 5.53], [7.19, 2.98, 11.032], [5.598, 9.187, 6.11], [7.555, 9.686, 12.703], [0.24, 7.899, 5.663], [0.649, 9.334, 11.417], [7.79, 3.098, 20.882], [6.695, 9.547, 16.832], [2.207, 3.094, 18.843], [3.483, 3.118, 17.227], [7.789, 10.099, 20.882], [3.951, 1.344, 21.379], [2.014, 2.248, 14.77], [1.286, 6.593, 22.474], [7.833, 1.346, 22.839], [10.318, 6.595, 21.08], [10.317, 3.095, 21.082], [7.804, 2.89, 18.696], [2.58, 4.844, 22.85], [1.286, 3.093, 22.475], [0.984, 10.486, 16.457], [6.488, 8.136, 18.89], [1.527, 8.756, 18.698], [7.833, 4.846, 22.837], [6.54, 3.093, 22.469], [3.731, 5.006, 19.177], [9.203, 4.844, 21.367], [0.335, 10.362, 18.252], [0.986, 0.338, 14.511], [7.618, 10.004, 18.791], [0.14, 1.344, 22.895], [4.059, 4.841, 15.413], [9.817, 8.462, 11.708], [5.393, 1.343, 22.9], [2.545, 7.159, 14.772], [6.195, 3.238, 14.365], [1.286, 10.093, 22.475], [0.139, 4.845, 22.896], [2.539, 6.597, 20.893], [7.451, 7.516, 13.946], [4.732, 4.789, 17.427], [5.934, 3.423, 18.148], [8.045, 3.013, 14.841], [10.316, 10.093, 21.084], [8.624, 5.001, 14.656], [3.929, 10.085, 17.87], [5.064, 10.094, 21.087], [6.54, 6.592, 22.468], [2.58, 1.347, 22.851], [5.393, 8.342, 22.9], [5.009, 8.456, 17.446], [9.203, 1.344, 21.367], [8.967, 1.252, 19.289], [2.538, 3.098, 20.892], [7.79, 6.598, 20.882], [7.944, 6.771, 18.652], [4.798, 1.375, 15.72], [2.581, 8.346, 22.849], [3.952, 8.343, 21.377], [9.073, 8.344, 19.241], [2.266, 6.743, 18.726], [5.393, 4.843, 22.9], [7.832, 8.345, 22.837], [9.036, 10.246, 17.382], [4.784, 1.475, 17.708], [4.203, 2.813, 14.619], [0.139, 8.342, 22.897], [5.064, 3.094, 21.087], [8.555, 4.838, 19.033], [6.54, 10.092, 22.469], [9.204, 8.344, 21.367], [1.063, 6.461, 16.864], [8.117, 2.834, 16.706], [6.485, 1.122, 18.735], [5.064, 6.593, 21.085], [3.951, 4.843, 21.378], [2.538, 10.1, 20.893], [6.44, 6.01, 16.942], [9.037, 8.55, 13.299], [1.099, 7.003, 15.414], [7.534, 6.422, 15.476], [3.462, 6.244, 15.639], [0.706, 10.487, 12.546], [5.591, 2.804, 10.897], [10.006, 2.2, 14.637], [3.817, 8.133, 19.284], [9.51, 9.648, 14.687], [8.392, 9.182, 16.071], [0.702, 5.047, 17.348], [1.18, 4.948, 18.82], [3.71, 6.681, 17.189], [4.404, 8.168, 13.005], [2.944, 9.455, 19.047], [1.058, 1.568, 18.795], [6.148, 8.335, 12.683], [8.573, 7.388, 16.682]]}, "structure_after_r2SCAN": {"cell_angstrom": [10.5, 10.5, 28.0], "elements": "O O O O O O Si O Si Si Si O O O O O Si Si Si O O O O O O Si Si Si O O O Si O O O O Si O O O O Si O O O O Si Si O O Si Si O O Si O O O O O Si Si Si Si O O O Si O O O Si O O Hf O O Hf O Hf O O O Hf O Hf O O O O Hf O Hf Hf Hf Hf O O O O O O Hf O O O Hf O Hf O O O O Hf O O Hf Hf O O O Hf O O Hf O Hf O O O Hf Hf O O O Hf Hf O O O O Hf O O Ga Be Ga Be O O O O O Ga Be O O O Be O Ga O", "tags": "101110011011010001010010011000100001011110010000100011110011111001010101211122122221221112212111211211222111121122221212211221122111221221112221111111111111111111", "positions_angstrom": [[7.951, 2.7, 9.64], [5.072, 6.774, 6.397], [5.748, 5.88, 9.804], [7.771, 4.397, 11.534], [1.914, 8.256, 11.563], [7.881, 7.636, 6.06], [1.552, 8.604, 6.403], [6.354, 8.257, 10.847], [4.166, 6.01, 9.587], [4.148, 9.952, 6.235], [7.217, 0.316, 11.586], [3.659, 7.59, 9.594], [2.979, 3.093, 6.305], [3.907, 2.195, 12.698], [3.766, 5.393, 8.127], [9.77, 1.144, 8.492], [4.413, 2.364, 6.536], [0.814, 3.208, 14.962], [8.202, 1.289, 8.896], [3.132, 5.659, 10.833], [1.189, 4.68, 7.886], [5.832, 3.13, 6.228], [4.772, 8.403, 15.292], [2.469, 7.542, 7.267], [9.342, 5.638, 5.339], [2.369, 7.133, 10.513], [4.621, 1.603, 11.406], [9.357, 4.074, 5.786], [6.7, 7.83, 8.252], [0.802, 9.751, 7.266], [1.051, 6.738, 9.675], [0.252, 5.694, 8.747], [4.373, 0.968, 5.688], [9.897, 6.681, 7.747], [2.63, 5.498, 5.804], [8.191, 6.608, 10.14], [3.447, 0.871, 8.689], [7.744, 1.825, 12.12], [0.684, 9.86, 9.841], [2.706, 9.798, 14.137], [9.785, 5.735, 12.165], [7.42, 2.819, 6.508], [1.883, 1.278, 8.506], [0.799, 4.536, 13.997], [0.444, 3.66, 5.698], [4.423, 2.023, 8.124], [1.805, 4.212, 6.43], [0.62, 0.262, 8.506], [5.619, 0.367, 11.762], [3.784, 10.035, 7.828], [9.432, 7.019, 6.207], [6.34, 7.835, 6.674], [3.9, 1.711, 19.105], [9.88, 4.757, 9.75], [6.741, 7.193, 9.744], [10.43, 7.026, 14.311], [8.34, 2.939, 5.1], [7.462, 1.465, 7.441], [0.738, 3.711, 16.484], [3.672, 0.932, 10.289], [3.6, 8.482, 14.169], [8.899, 5.378, 10.862], [10.101, 5.576, 13.712], [3.541, 6.37, 6.852], [8.438, 3.956, 7.184], [7.71, 0.194, 10.018], [2.795, 9.296, 5.53], [7.206, 2.988, 11.028], [5.598, 9.187, 6.11], [7.56, 9.698, 12.694], [0.24, 7.899, 5.663], [0.652, 9.307, 11.353], [7.992, 3.106, 20.647], [6.795, 9.598, 16.628], [2.398, 3.073, 18.606], [3.664, 3.097, 16.952], [7.991, 10.107, 20.648], [4.153, 1.352, 21.144], [2.09, 2.248, 14.674], [1.488, 6.601, 22.239], [8.035, 1.354, 22.604], [10.52, 6.603, 20.845], [10.519, 3.103, 20.847], [7.986, 2.897, 18.438], [2.782, 4.852, 22.615], [1.488, 3.101, 22.24], [1.094, 10.399, 16.283], [6.663, 8.152, 18.673], [1.691, 8.759, 18.517], [8.035, 4.853, 22.602], [6.742, 3.1, 22.234], [3.926, 4.987, 18.956], [9.405, 4.852, 21.132], [0.454, 10.345, 18.082], [1.056, 0.365, 14.367], [7.756, 10.014, 18.588], [0.342, 1.351, 22.66], [4.137, 4.902, 15.227], [9.802, 8.453, 11.582], [5.596, 1.35, 22.665], [2.599, 7.213, 14.649], [6.243, 3.352, 14.239], [1.488, 10.1, 22.24], [0.341, 4.852, 22.661], [2.742, 6.605, 20.658], [7.515, 7.463, 13.795], [4.884, 4.8, 17.206], [6.118, 3.435, 17.882], [8.095, 2.971, 14.581], [10.518, 10.101, 20.849], [8.735, 4.972, 14.534], [4.094, 10.1, 17.684], [5.266, 10.101, 20.852], [6.742, 6.6, 22.233], [2.782, 1.355, 22.616], [5.595, 8.35, 22.665], [5.144, 8.459, 17.238], [9.405, 1.352, 21.132], [9.17, 1.262, 19.054], [2.74, 3.106, 20.657], [7.993, 6.605, 20.647], [8.122, 6.79, 18.438], [4.967, 1.353, 15.492], [2.783, 8.354, 22.614], [4.154, 8.351, 21.142], [9.267, 8.362, 19.012], [2.41, 6.757, 18.527], [5.595, 4.851, 22.665], [8.034, 8.353, 22.602], [9.16, 10.254, 17.185], [4.995, 1.467, 17.474], [4.262, 2.852, 14.534], [0.341, 8.35, 22.662], [5.266, 3.101, 20.852], [8.74, 4.842, 18.77], [6.742, 10.1, 22.234], [9.406, 8.351, 21.132], [1.155, 6.464, 16.726], [8.227, 2.745, 16.443], [6.671, 1.152, 18.552], [5.266, 6.6, 20.85], [4.153, 4.851, 21.144], [2.74, 10.107, 20.658], [6.563, 6.036, 16.774], [9.062, 8.541, 13.18], [1.164, 7.041, 15.293], [7.656, 6.389, 15.313], [3.538, 6.282, 15.468], [0.701, 10.495, 12.43], [5.617, 2.804, 10.853], [10.103, 2.22, 14.43], [3.987, 8.141, 19.068], [9.584, 9.669, 14.517], [8.484, 9.206, 15.891], [0.82, 5.042, 17.216], [1.376, 4.93, 18.656], [3.837, 6.703, 16.994], [4.424, 8.094, 12.837], [3.108, 9.464, 18.846], [1.268, 1.537, 18.566], [6.176, 8.313, 12.633], [8.679, 7.417, 16.482]]}, "run_times": ["melt and quench of 2 cells with the learned potential PET-MAD, 64 runs (162 atoms): 2,162 to 5,181 s each on 4 vCPUs (AMD EPYC, Intel Xeon).", "r²SCAN relaxation, 127 runs (162 atoms): 99 to 544 s each on 16 vCPUs (AMD EPYC, Intel Xeon).", "HSE06 single point, 4 runs (162 atoms): 390 to 727 s each on 16 vCPUs (AMD EPYC, Intel Xeon)."]}